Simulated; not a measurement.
{"formula": "SrAl2O(BO3)2", "space_group": "R-3c", "property": "orbital make-up of the electronic states", "method": {"name": "r²SCAN, with Löwdin's projections of the states", "program": "our DFT code", "known_error": "In our tests on 61 crystals, our DFT code and VASP agreed within 0.05 eV on a centre and 1 point on a share nine times in ten, but another choice of orbitals often changes a share by 10 to 60% of itself, and typically moves a centre by 0.1 eV, or by 0.3 for an early metal's d and 0.7 for a metal's p."}, "notes": ["Our DFT code projects the states on free atoms' orbitals, made orthogonal by Löwdin's method, and our own script averages over energy, so counts and shares are approximate.", "A shell's centre is the mean energy of the middle 80% of its filled states, over all its element's atoms, and its marks are the means around their 10% and 90% points. Its count includes its share of the bonds, so a formally empty shell has one too.", "What a shell has below the lowest energy that is counted, as in the 2s bands of N, O and F, is left out, so its count can be short.", "Energies are from the valence-band top, and states are counted down to −12 eV. A shell may have gaps between its marks, so its centre is a mean and needn't be a level. Weight in a distant band can pull a mark far out, and the centre too.", "The shares of the highest filled and the lowest empty state are means over any states that are degenerate with them. Those within 0.3 eV can differ, since a flatter band nearby can outweigh that state.", "The empty d shell of Sr is projected on for the shares, and not for the counts.", "The d shell of Sr is wide enough to take in part of the neighbours' states, so its weight in the filled states can be too high.", "The remaining notes are on the crystal's structure and ground state.", "The gap in r²SCAN is typically 20 to 30% too narrow, by our tests."], "caution": "Some of these results are doubtful; see the notes after them.", "values": {"filled_shells": {"Al 3p": {"electrons_per_atom": 0.7, "centre_eV": -3.31, "lower_mark_eV": -6.1, "upper_mark_eV": -0.4}, "B 2p": {"electrons_per_atom": 1.0, "centre_eV": -4.5, "lower_mark_eV": -5.8, "upper_mark_eV": -3.1}, "O 2p": {"electrons_per_atom": 5.1, "centre_eV": -2.59, "lower_mark_eV": -6.1, "upper_mark_eV": -0.4}}, "shares_within_0.3_eV_of_the_valence_band_top_percent": {"O 2p": 94, "Al 3p": 4, "the rest": 2}, "shares_within_0.3_eV_of_the_conduction_band_bottom_percent": {"Al 3p": 9, "B 2p": 2, "O 2p": 2, "Sr 4d": 1, "the rest": 87}, "shares_of_the_highest_filled_state_percent": {"O 2p": 96, "Al 3p": 3, "the rest": 1}, "shares_of_the_lowest_empty_state_percent": {"Al 3p": 6, "B 2p": 2, "the rest": 91}}, "structure": {"cell": {"a": 4.915, "c": 47.997}, "sites": [["Sr", "6b", 0, 0, 0], ["Al", "12c", 0, 0, 0.215], ["B", "12c", 0, 0, 0.1327], ["O", "6a", 0, 0, 0.25], ["O", "36f", 0.0293, 0.4229, 0.0327]], "relaxed_in": "r²SCAN", "starting_structure": "a measured one from the Crystallography Open Database"}, "ground_state": {"method": "r²SCAN", "program": "our DFT code", "energy_above_hull_meV_per_atom": 22, "magnetic_order": "none"}, "notes_on_the_results": {"notes": ["The rest of the states lies in shells that aren't named, such as most elements' outer s, or in no orbital, as between the atoms. At the conduction-band bottom it is so large that the named shells are a poor description. Most metals' empty p shells aren't projected on, so their neighbours' counts and shares take in part of that weight."]}, "run_times": {"this_property": ["Our DFT code, r²SCAN single point with density of states, 2 runs (24 atoms, 6×6×6 k-mesh, 13×13×13 k-mesh for the density of states): 33 to 39 s each on 16 vCPUs (AMD EPYC).", "Of these, the runs added for the analysis of the shells (methods run: r²SCAN) used 10 vCPU-minutes.", "Of these, the runs added for the analysis of the band edges (methods run: r²SCAN) used 8.8 vCPU-minutes.", "A calculation may also rest on runs that weren't added for it."]}}